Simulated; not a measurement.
{"film": "amorphous Ga–Zn oxide (Ga:Zn = 1:2)", "defect": "one added O", "series": "Added O atoms in amorphous Ga–Zn oxide (Ga:Zn = 1:2), from site to site", "method": "Plane-wave PAW DFT in our DFT code, at the one k-point (¼, ¼, ¼) and at the film's own fixed lattice. r²SCAN found the structures, with the middle of a smooth cutoff at 330 eV in the searches and then at 540 eV. HSE06, DD-PBE0 and HISS are single points at those structures, at 510 eV. DD-PBE0 has 1/ε∞ = 0.302 of exact exchange, by the film's calculated ε∞, and HISS is a double range-separated hybrid. An even number of electrons was relaxed without spin, and then tested for a lower magnetic state in r²SCAN, but in the hybrids only at a peroxide's saddles with a narrow gap. \"HSE06, relaxed\" is no single point, but has each structure converged again in HSE06. At each charge DFT relaxed starting structures about the site. Where a first round of those gave a form of the wanted sort, with an even number of electrons, a learned potential proposed more. The lowest form of that sort was taken, which needn't be the lowest in the cell. Where hops were searched, it then settled, step by step, into any lower minimum that it reaches with its charge kept, either over less than 0.2 eV or, if that minimum is no hop away, by a way no higher than its lowest hop. The film wasn't annealed about it. At −2 the added O is an oxide ion like the rest, and is taken to be the one that is left over when all O are matched to the perfect film's sites by the least movement. At 0 two O are bonded, as a peroxide. The first starts lay within about 3.5 Å of the chosen O, and were followed wherever they relaxed to. The charge −1, which has one hole within 4.2 Å of the added O, was searched from their forms. A single hole counts as trapped if two atoms have at least 0.45 of its spin in r²SCAN, by Hirshfeld's moments. r²SCAN tends to spread a hole, and to distort the film too little about it. It may find none where a hybrid would, and the hybrids' single points may bind one too weakly. That, or a missed form, would make the correlation energy U too low. So a hole was also relaxed in HSE06 directly, with the metals pushed back from one O near the defect, and the spin set there. It began from r²SCAN's lowest minimum, or from the form with no hole, and r²SCAN's starts may include its result. In \"HSE06, relaxed\", levels and comparisons between sites take the lower of the two forms, unless that hole went over 4.2 Å away. Where it's over 0.1 eV the lower, those comparisons leave out the other methods' values that involve this charge, as a film's means always do. They leave out those values in every method where HSE06's hole didn't stay at the defect, and r²SCAN's lies over 0.2 eV above one that spread or went elsewhere. A formation energy has the Fermi level at the same method's conduction edge, counts O from ½O₂ at rest, and has Kumagai and Oba's correction for a charge's images. A level (q/q′) is the Fermi level at which those charges' lowest forms tie. Unless they say otherwise, levels are counted from the same method's conduction edge in the perfect cell, with its atoms at rest, so a positive one is in the band. The valence edge is that cell's highest filled level, and a level under it means that the holes would rather be in the band. Two charges' forms may lie at different places, and what is calculated from both then includes the energy of that move. The edges are from a 2×2×2 mesh through Γ. Electrons that spread over more than a quarter of the atoms are the band's, and give no value. Atoms' charges and spins, lengths and harmonic wavenumbers are r²SCAN's, the last with all but the defect's own atoms held. A free energy adds the ideal gases, those atoms' modes and an O₂'s spin states, less the chosen O's three modes for each O of the film that those atoms include or replace, and no other change in the film's vibrations or edges. To see whether the glass itself had relaxed, each of r²SCAN's forms was undone and relaxed, which can miss a gain. A form one hop away wasn't, and may include one. It's the end of a hop that was recorded, and others may end lower. In, Ga and Zn count as bonded to O, F or N within 2.65, 2.35 and 2.5 Å, and to Cl within 0.35 more. Two anions are bonded within 2.1 Å, or 2.3 with Cl. A metal's count of O leaves out an added O₂. Its bond to O is broken or made if it passes that length by 0.15 Å on both sides. Coordinates are in Å from the middle of the defect's anions, or from the O that has most of a lone hole, as are a form's distances to the chosen site and to other forms. The film's change leaves out any atom that is added or taken out, with its bonds.", "film's_making": "The film is modelled by 7 cubic, periodic and stoichiometric cells of 156 atoms, with no surface and no hydrogen of their own. A learned potential cooled each from a melt, at 30 K/ps from 1,900 to 700 K, at no pressure. Most compositions were cooled more slowly, but those like this one then tend to crystallise. 1 more of this film's cells was dropped for beginning to crystallise. r²SCAN relaxed the cells to zero pressure, though a cube keeps a shear stress of about 1 GPa, and aged them: it put a vacancy (neutral, and +2) or a proton at each O, or a hydride beside each metal atom, relaxed, undid that and relaxed again, and kept any form that was over 0.04 eV lower with no O–O or metal–metal bond. A wider search can still find lower ones. A sputtered or ALD film isn't made so, and its structure may differ.", "known_errors": "At 30 sites of ten such defects in three compositions, r²SCAN's search was repeated with up to twice the starts and other random shakes. Of their 55 forms, 51 kept their energy within 0.05 eV. The other four differed by 0.3 to 0.5 eV (20 to 35% of r²SCAN's mean gap), two each way, so a search can miss a lower form. In cells four times as large, relaxed again in r²SCAN at the lower cutoff and with no new search, 55 formation energies moved by 0.13 eV, and 39 levels by 0.12 (root mean squares; both about 9% of that gap). Those of charged added O, of two holes and of two trapped electrons moved by up to 0.5. At the same structures, 16 r²SCAN levels differed in VASP by 0.04 eV, and 47 formation energies by 0.08 (root mean squares; 3 and 6% of that gap). From each method's conduction edge, 27 two-electron levels of added O, and of N, F or Cl in an O's place, lay on average 0.60 eV higher in r²SCAN than in the RPA with G₀W₀'s edge, and 0.42 higher in HSE06 (20 and 14% of G₀W₀'s gap). DD-PBE0's and HISS's differed from the RPA's by 2 and 4% of it (root mean squares).", "lab_check": "No energy or level of this defect in an amorphous film was compared with a measurement, so those and their trends with composition are unchecked. We found no sound measured energy of a peroxide of In, Ga or Zn. In crystals, the enthalpies of making Li₂O₂, SrO₂ and BaO₂ from their metals' oxides and O₂ were compared with measured ones, at 298 K and with r²SCAN's harmonic modes. HSE06's were too high by 0.29 eV for each added O (a root mean square; 49% of their size), which misses our bar of 0.2 eV, DD-PBE0's by 49%, HISS's by 41% and r²SCAN's by 27%. HSE06's changes between metals were off by 17% of the measured changes, within our bar of 50%. HSE06's gap of amorphous InGaZnO₄ is 21% under measured ones, and DD-PBE0's and HISS's are 8 to 9% over.", "cell": {"atoms": "Ga24 Zn48 O84", "side_Å": 12.54, "film's_density_g/cm³": 5.14}, "site": "cell 6, site 126, an O that was chosen at random, apart from its cell's others", "cell's_gap_eV": {"r²SCAN": 1.54, "HSE06": 2.76, "DD-PBE0": 3.98, "HISS": 3.66, "HSE06, relaxed": 2.77}, "calculated_static_permittivity_in_the_correction": 10.6, "charges": [{"charge": "0", "starting_structures": "45", "it_is": "a peroxide ion", "bonds": ["O–O at 1.493 Å"], "its_anions": [{"atom": "O", "its_metals_(and_how_many_O_each_has)": "Ga at 1.89 Å (4 O), Zn at 2.03 Å (4 O)", "Bader_charge_e": -0.74}, {"atom": "O", "its_metals_(and_how_many_O_each_has)": "Zn at 2.05 Å (5 O), Zn at 2.23 Å (4 O), Zn at 2.24 Å (5 O)", "Bader_charge_e": -0.67}], "from_the_chosen_site_Å": 3.7, "film's_change": {"furthest_move": "Zn by 0.83 Å", "move_over_0.5_Å": "2 Zn", "bonds_broken": "1 Zn–O", "bonds_made": "1 Zn–O"}, "atoms_within_3.5_Å_xyz": "O -0.51 -0.41 0.36; O 0.51 0.41 -0.36; Zn 2.09 -0.04 0.87; Ga -0.77 -2.21 -0.18; Zn -0.99 0.61 2.04; Zn -0.43 2.43 -0.38; Zn 0.08 0.74 -2.53; O 0.87 0.84 2.69; O -1.27 2.39 1.30; O -1.71 1.76 -1.78; O -0.50 -2.53 -1.97; O -3.02 -0.86 -1.22; O 1.97 -1.68 2.18; O 3.30 -0.84 -0.60", "its_own_atoms'_wavenumbers_cm⁻¹": [849, 562, 372, 276, 251, 194], "formation_energy_eV": {"r²SCAN": 0.47, "HSE06": 0.65, "DD-PBE0": 0.65, "HISS": 0.64, "HSE06, relaxed": 0.64}, "to_add_for_a_free_energy_eV": {"against": "0.2 bar of O₂"}}, {"charge": "−1", "starting_structures": "8, of which 5 spread the hole over many atoms", "its_anions": [{"atom": "O", "its_metals_(and_how_many_O_each_has)": "Zn at 1.96 Å (4 O), Zn at 1.98 Å (4 O), Zn at 2.06 Å (5 O)", "Bader_charge_e": -0.88, "spin": 0.65}], "atoms_with_at_least_0.1_of_the_hole's_spin": [{"atom": "O", "its_metals_(and_how_many_O_each_has)": "Zn at 1.96 Å (4 O), Zn at 1.98 Å (4 O), Zn at 2.06 Å (5 O)", "Bader_charge_e": -0.88, "spin": 0.65, "is_the_defect's_own_atom": true}, {"atom": "O", "its_metals_(and_how_many_O_each_has)": "Ga at 1.82 Å (4 O), Zn at 1.93 Å (4 O), Zn at 2.03 Å (5 O)", "Bader_charge_e": -1.17, "spin": 0.23, "from_the_first_Å": 2.31, "is_the_defect's_own_atom": false}], "from_the_chosen_site_Å": 5.09, "film's_change": {"furthest_move": "Zn by 0.71 Å", "move_over_0.5_Å": "1 Zn and 1 O"}, "atoms_within_3.5_Å_xyz": "O 0.00 0.00 0.00; Zn -0.57 -0.18 -1.87; Zn -1.22 1.53 0.30; Zn 0.97 -1.25 1.31; O -1.03 -1.59 1.32; O -2.65 0.96 -1.03; O 0.97 -1.30 -2.56; O 2.40 -1.97 0.02; O 1.45 2.17 1.82; O -0.22 1.46 -2.84; O -0.42 3.16 -0.27; Zn -1.82 -0.39 2.62; O -2.13 1.43 1.97", "formation_energy_eV": {"r²SCAN": -0.72, "HSE06": -0.59, "DD-PBE0": -1.11, "HISS": -1.01, "HSE06, relaxed": -0.61}, "of_which_the_images'_correction_in_r²SCAN_eV": 0.12, "the_hole_as_it_relaxed_in_HSE06_directly,_with_that_method's_lengths_and_spins": {"its_anions": [{"atom": "O", "its_metals_(and_how_many_O_each_has)": "Zn at 1.99 Å (5 O), Zn at 2.01 Å (4 O), Zn at 2.09 Å (4 O)", "spin": 0.77}], "atoms_with_at_least_0.1_of_the_hole's_spin": [{"atom": "O", "its_metals_(and_how_many_O_each_has)": "Zn at 1.99 Å (5 O), Zn at 2.01 Å (4 O), Zn at 2.09 Å (4 O)", "spin": 0.77, "is_the_defect's_own_atom": true}, {"atom": "O", "its_metals_(and_how_many_O_each_has)": "Ga at 1.81 Å (4 O), Zn at 1.94 Å (4 O), Zn at 1.99 Å (4 O)", "spin": 0.17, "from_the_first_Å": 2.31, "is_the_defect's_own_atom": false}], "from_the_chosen_site_Å": 5.12, "from_the_other_charges'_forms_Å": {"0": 1.5, "−2": 0.6}, "film's_change": {"furthest_move": "Zn by 0.64 Å", "move_over_0.5_Å": "1 Zn and 1 O"}, "formation_energy_eV": {"HSE06, relaxed": -0.61}}}, {"charge": "−2", "starting_structures": "39", "it_is": "an oxide ion", "its_anions": [{"atom": "O", "its_metals_(and_how_many_O_each_has)": "Zn at 1.82 Å (3 O), Zn at 1.93 Å (4 O), Zn at 1.95 Å (4 O)", "Bader_charge_e": -1.24}], "from_the_chosen_site_Å": 5.53, "film's_change": {"furthest_move": "Zn by 1.37 Å", "move_over_0.5_Å": "3 Zn and 2 O", "bonds_broken": "3 Zn–O", "bonds_made": "2 Zn–O"}, "atoms_within_3.5_Å_xyz": "O 0.00 0.00 0.00; Zn -0.03 -0.10 -1.81; Zn 0.37 -1.58 1.04; Zn -1.60 1.12 0.08; O -1.57 -1.96 1.19; O 1.08 2.09 1.78; O -0.90 2.86 -0.46; O 1.95 -2.42 -0.19; O 0.62 -1.62 -2.75; O -2.53 1.13 1.78; O -0.51 1.24 -3.03; Ga 0.61 3.25 0.49; Zn -2.27 -0.70 2.42; O 2.60 -0.64 2.17", "its_own_atoms'_wavenumbers_cm⁻¹": [623, 485, 276], "highest_filled_Kohn–Sham_level,_where_it's_over_the_valence_edge_and_lies_at_the_defect,_from_the_conduction_edge_eV": {"r²SCAN": -0.97, "HSE06": -2.17, "DD-PBE0": -3.39, "HISS": -3.07, "HSE06, relaxed": -2.19}, "formation_energy_eV": {"r²SCAN": -1.78, "HSE06": -2.1, "DD-PBE0": -3.13, "HISS": -2.98, "HSE06, relaxed": -2.13}, "of_which_the_images'_correction_in_r²SCAN_eV": 0.46, "to_add_for_a_free_energy_eV": {"against": "0.2 bar of O₂", "100 °C": 0.39}}], "between_the_charges'_forms_in_r²SCAN_Å": {"0 and −1": 1.4, "0 and −2": 1.9, "−1 and −2": 0.6}, "levels_from_the_conduction_edge_eV": {"(0/−2)": {"r²SCAN": -1.13, "HSE06": -1.38, "DD-PBE0": -1.89, "HISS": -1.81, "HSE06, relaxed": -1.38}, "(0/−1)": {"r²SCAN": -1.19, "HSE06": -1.24, "DD-PBE0": -1.76, "HISS": -1.65, "HSE06, relaxed": -1.25}, "(−1/−2)": {"r²SCAN": -1.06, "HSE06": -1.51, "DD-PBE0": -2.02, "HISS": -1.97, "HSE06, relaxed": -1.51}}, "those_levels_over_the_valence_edge_eV": {"(0/−2)": {"r²SCAN": 0.41, "HSE06": 1.39, "DD-PBE0": 2.09, "HISS": 1.85, "HSE06, relaxed": 1.39}, "(0/−1)": {"r²SCAN": 0.35, "HSE06": 1.52, "DD-PBE0": 2.22, "HISS": 2.01, "HSE06, relaxed": 1.52}, "(−1/−2)": {"r²SCAN": 0.48, "HSE06": 1.25, "DD-PBE0": 1.96, "HISS": 1.7, "HSE06, relaxed": 1.26}}, "correlation_energy_U,_the_second_electron's_level_less_the_first's_eV": {"r²SCAN": 0.13, "HSE06": -0.27, "DD-PBE0": -0.26, "HISS": -0.32, "HSE06, relaxed": -0.26}, "stablest_of_these_charges_at_the_conduction_edge,_before_any_hop": {"r²SCAN": "−2", "HSE06": "−2", "DD-PBE0": "−2", "HISS": "−2", "HSE06, relaxed": "−2"}, "those_methods_agree_on_it": true, "note_on_the_runs": "A run of rough relaxations has up to four, with the time of all and the steps of the longest.", "run_times": ["rough r²SCAN relaxations of a search, in our DFT code, 35 runs (156 to 157 atoms): 131 to 1,746 s each on 4 vCPUs (AMD EPYC, Intel Xeon).", "relaxations with a learned potential, and not DFT, 2 runs (157 atoms): 4 to 6 s each on one shared H100.", "r²SCAN relaxation and single point, in our DFT code, 4 runs (156 to 157 atoms): 198 to 471 s each on 8 vCPUs (AMD EPYC, Intel Xeon).", "single points in HSE06, DD-PBE0, HISS, with the search for lower states, in our DFT code, 4 runs (156 to 157 atoms): 41 to 97 s each on one H100.", "HSE06 relaxation and single point, in our DFT code, 5 runs (156 to 157 atoms): 19 to 44 s each on one H100.", "r²SCAN force constants by finite differences, in our DFT code, 3 runs (156 to 157 atoms): 153 to 845 s each on 8 vCPUs (AMD EPYC, Intel Xeon).", "the molecule O₂ in each method, in our DFT code (2 atoms): 43 s on one H200.", "single points in r²SCAN, HSE06, DD-PBE0, HISS, with the search for lower states, in our DFT code (156 atoms): 105 s on one H100.", "single points in HSE06, with the search for lower states, in our DFT code (156 atoms): 33 s on one H100."]}